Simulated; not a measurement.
{"formula": "RbScO2", "space_group": "P6_3/mmc", "property": "elastic stiffness", "method": {"name": "r²SCAN, from the stresses under strains of about 1% with the atoms relaxed, at 0 K", "program": "dft", "known_error": "In our tests of r²SCAN on semiconductors and insulators without moments, the bulk modulus was typically 6% from the measured one (167 crystals), and the shear modulus 4%, mostly too high (57)."}, "notes": ["The constants are the independent ones, in Voigt's notation, with x along a and y in the plane of a and b.", "The first three moduli are a polycrystal's, as Hill's means of Reuss's and Voigt's bounds, and they give the sound speeds and the Debye temperature. The hydrostatic bulk modulus is a single crystal's, in the limit of zero pressure. The minimum conductivity is Cahill's estimate of what vibrations alone would carry in the same solid fully disordered, at high temperature, and isn't the crystal's.", "An elastically stable crystal can still have unstable vibrations.", "The remaining notes are on the crystal's structure and ground state.", "The gap in r²SCAN is typically 20 to 30% too narrow, by our tests."], "structure": {"cell": {"a": 3.249, "c": 12.786}, "sites": [["Rb", "2c", "1/3", "2/3", 0.25], ["Sc", "2a", 0, 0, 0], ["O", "4f", "1/3", "2/3", 0.584]], "relaxed_in": "r²SCAN", "starting_structure": "a measured one from the Crystallography Open Database"}, "values": {"bulk_modulus_GPa": 106, "shear_modulus_GPa": 63.0, "young_modulus_GPa": 158, "poisson_ratio": 0.25, "elastically_stable": true, "elastic_constants_GPa": {"C11": 227, "C12": 69.0, "C13": 38.6, "C33": 215, "C44": 41.0}, "density_g_per_cm3": 4.61, "hydrostatic_bulk_modulus_GPa": 106, "bulk_modulus_bounds_GPa": [106, 107], "shear_modulus_bounds_GPa": [59.0, 67.0], "universal_anisotropy_index": 0.68, "bulk_over_shear_modulus": 1.69, "young_moduli_along_x_y_z_GPa": [202, 202, 205], "linear_compressibilities_along_x_y_z_per_TPa": [2.91, 2.91, 3.61], "longitudinal_sound_speed_km_per_s": 6.42, "transverse_sound_speed_km_per_s": 3.7, "mean_sound_speed_km_per_s": 4.1, "debye_temperature_K": 500, "minimum_lattice_thermal_conductivity_W_per_m_K": 1.3}, "ground_state": {"method": "r²SCAN", "program": "dft", "energy_above_hull_meV_per_atom": 0, "magnetic_order": "none"}, "run_times": {"this_property": ["r²SCAN relaxation in a fixed cell for the elastic constants, 4 runs (8 atoms, 243 k-points, 3 steps): 8 to 13 s each on 4 vCPUs (Intel Xeon), summing to 41 s."]}}